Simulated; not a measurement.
{"formula": "C8H14CuN4O6", "space_group": "P2_1", "property": "band gap and magnetic moments under pressure", "method": {"name": "r²SCAN+rVV10, from cells of slightly less and more volume with the shape and atoms relaxed, at 0 K", "program": "dft", "known_error": "In our tests of r²SCAN on nine mostly stiff crystals without moments, the gap's dE/d ln V was on average 1.0 eV from the measured one and its dE/dP 7 meV per GPa, though a soft crystal's error per GPa can be many times that, and those tests say nothing of a magnet's slopes."}, "notes": ["The remaining notes are on the crystal's structure and ground state.", "r²SCAN binds monovalent Cu in oxides too weakly against divalent Cu and the metal, by about 0.1 eV for each Cu atom in our test against measurement. So it makes Cu₂O unstable against CuO and Cu, though the real one is stable.", "Without a U, the gap in r²SCAN+rVV10 of a compound with moments on an open d shell can be several times too narrow.", "r²SCAN+rVV10 can choose the wrong magnetic order, or give one to a crystal that really has none."], "caution": "The crystal's structure or ground state is in some doubt; see the notes after the results.", "values": {"gap_slope_with_pressure_meV_per_GPa": null, "gap_slope_with_log_volume_eV": null, "least_direct_gap_slope_with_log_volume_eV": null, "log_moment_slope_with_log_volume": null, "hydrostatic_bulk_modulus_GPa": null}, "structure": {"cell": {"a": 4.94, "b": 18.733, "c": 6.021, "beta": 98.44}, "sites": [["Cu", "2a", 0.1844, 0.0039, 0.2435], ["C", "2a", 0.0317, 0.872, 0.0622], ["C", "2a", 0.079, 0.6184, 0.1214], ["C", "2a", 0.0669, 0.1276, 0.4948], ["C", "2a", 0.1532, 0.1351, 0.7492], ["C", "2a", 0.2013, 0.9056, 0.8975], ["C", "2a", 0.3146, 0.1424, 0.3761], ["C", "2a", 0.3368, 0.8516, 0.7636], ["C", "2a", 0.4862, 0.8866, 0.5899], ["O", "2a", 0.0237, 0.4146, 0.7818], ["O", "2a", 0.0559, 0.3104, 0.9597], ["O", "2a", 0.1629, 0.5559, 0.1126], ["O", "2a", 0.3872, 0.0926, 0.2498], ["O", "2a", 0.4379, 0.1997, 0.4035], ["O", "2a", 0.4808, 0.9525, 0.5593], ["N", "2a", 0.0489, 0.5563, 0.5701], ["N", "2a", 0.1851, 0.6725, 0.0188], ["N", "2a", 0.3773, 0.3422, 0.526], ["N", "2a", 0.39, 0.9573, 0.0236], ["H", "2a", 0.0867, 0.6685, 0.5599], ["H", "2a", 0.0905, 0.5297, 0.4307], ["H", "2a", 0.1098, 0.7231, 1.0225], ["H", "2a", 0.0548, 0.9374, 0.7835], ["H", "2a", 0.2359, 0.5628, 0.6661], ["H", "2a", 0.1814, 0.8154, 0.6782], ["H", "2a", 0.2306, 0.1891, 0.7836], ["H", "2a", 0.2487, 0.363, 0.627], ["H", "2a", 0.34, 0.6623, 0.9299], ["H", "2a", 0.3184, 0.0974, 0.8045], ["H", "2a", 0.3763, 0.2888, 0.4933], ["H", "2a", 0.4708, 0.9905, 0.9159], ["H", "2a", 0.4458, 0.4319, 0.8877], ["H", "2a", 0.4819, 0.8183, 0.8731]], "relaxed_in": "r²SCAN+rVV10", "starting_structure": "a measured one from the Crystallography Open Database"}, "ground_state": {"method": "r²SCAN+rVV10", "program": "dft", "energy_above_hull_meV_per_atom": 117, "band_gap_eV": 1.86, "magnetic_order": "ferromagnetic", "kind_of_order_is_decided_in_this_method": false}, "notes_on_the_results": {"notes": ["Under pressure the structure rearranges, with atoms moving by up to 0.13 Å, so the numbers that follow may be far off, and don't count as results. With 2% less and more volume (steps of 0.02 in ln V), and the shape and atoms relaxed, in the same magnetic order, the pressure changes by +0.40 and −0.38 GPa, which is a bulk modulus of 19.7 GPa. Each 1% of volume changes a by 0.24%, b by 0.27% and c by 0.40%, and the angles too. The r²SCAN+rVV10 gap changes by −3 meV when squeezed and by +1 meV when stretched, so dE/d ln V is 0.10 eV and dE/dP is −5.0 meV per GPa. The least direct gap changes by −17 meV when squeezed and by +21 meV when stretched, so its dE/d ln V is 0.94 eV and its dE/dP is −47.5 meV per GPa. The moments are too weak for a slope, at 0.035 μB per atom. From the squeezed cell to the stretched one, the integral of the spin density's size is 0.035, 0.035 and 0.035 μB per atom.", "The remaining notes are on the crystal's structure and ground state.", "Its volume ends 5% smaller than in the measured structure from which it began. The calculation leaves out thermal and zero-point expansion.", "The magnetic order is undecided, since the lowest states are too close to rank with confidence."]}, "run_times": {"this_property": ["r²SCAN+rVV10 relaxation in a fixed cell, 9 runs (66 atoms, 84 k-points, spin-polarised): from 1.8 min (1 step) to 5.6 min (10 steps) on 16 vCPUs, summing to 37 min.", "r²SCAN+rVV10 single point with band energies, 3 runs (66 atoms, 84 k-points, bands at 43 k-points, spin-polarised): 73 to 95 s each on 16 vCPUs (AMD EPYC), summing to 4.2 min.", "Together these used 11 vCPU-hours."]}}